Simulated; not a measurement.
{"formula": "CoInTaS3", "space_group": "P2_1/m", "property": "band gap", "method": {"name": "HSE06, without phonons or spin–orbit coupling", "program": "dft", "known_error": "In our tests on 44 magnetic insulators of 3d metals, HSE06 missed the measured gap, mostly an edge of absorption, by 0.7 eV on average, and was usually too wide."}, "notes": ["The least direct gap is taken within one spin.", "HSE06's band edges were sought on its k-mesh, at points where the ground state's bands lie at or near their edges, and where its own levels pointed to a narrower gap. So a place that symmetry doesn't fix is usually taken from those bands, and is only rough.", "HSE06 can open a false gap in a magnetic chalcogenide, pnictide or intermetallic compound of V, Cr, Fe, Co or Ni that is really a metal, or make a real gap far too wide: in one of our tests three times the measured one.", "HSE06 with spin–orbit coupling isn't set up here for magnets.", "Spin–orbit coupling, which is left out, may change this gap.", "Coordinates of k are in the reciprocal axes of the conventional cell.", "The remaining notes are on the crystal's structure and ground state.", "Without a U, r²SCAN can turn an insulating sulfide or selenide with moments into a metal, as r²SCAN did GaV₄S₈ in our tests, though most such metals had no gap in HSE06 either.", "r²SCAN can give a metal moments that are too large, or that the real one lacks, and can choose the wrong order.", "r²SCAN puts the magnetic metals Cr, Fe and Co too low in energy beside many of their compounds, so this crystal's energy above the hull may be too high."], "caution": "The crystal's structure or ground state is in some doubt; see the notes after the results.", "values": {"band_gap_eV": 0.06, "gap_type": "between opposite spins", "valence_top_at": "near k = (0.28, 0.15, −0.17)", "conduction_bottom_at": "near k = (0.24, 0, 0.14)", "least_direct_gap_eV": 0.9, "least_direct_gap_at": "near k = (0.32, 0.13, −0.31)", "band_gap_with_spin_orbit_eV": null}, "structure": {"cell": {"a": 7.926, "b": 3.448, "c": 9.951, "beta": 116.52}, "sites": [["Co", "2e", 0.0793, 0.25, 0.1065], ["In", "2e", 0.322, 0.25, 0.7952], ["Ta", "2e", 0.712, 0.25, 0.6767], ["S", "2e", 0.0742, 0.25, 0.3306], ["S", "2e", 0.552, 0.25, 0.3849], ["S", "2e", 0.764, 0.25, 0.9326]], "relaxed_in": "r²SCAN", "starting_structure": "a calculated one from the Alexandria database"}, "ground_state": {"method": "r²SCAN", "program": "dft", "energy_above_hull_meV_per_atom": 104, "band_gap_eV": 0.0, "band_gap_with_spin_orbit_eV": 0.0, "magnetic_order": "ferromagnetic", "kind_of_order_is_decided_in_this_method": false}, "notes_on_the_results": {"notes": ["The valence top is in the minority spin, and the conduction bottom in the other.", "The remaining notes are on the crystal's structure and ground state.", "The crystal's relaxation moved far from the starting structure.", "The magnetic order is undecided, since the lowest states are too close to rank with confidence."]}, "run_times": {"this_property": ["HSE06 single point with band energies, 4 runs (12 atoms, 70 k-points, spin-polarised): from 78 s (bands at 10 k-points) to 1.7 min (bands at 17 k-points) on 16 vCPUs (AMD EPYC), summing to 6.2 min.", "PBEsol+U single point, 2 runs (12 atoms, 15 k-points, spin-polarised): 9 to 11 s each on 4 vCPUs (AMD EPYC).", "PBEsol+U search for the lowest filling of the orbitals (12 atoms, 15 k-points, spin-polarised, light settings): 38 s on 4 vCPUs (AMD EPYC).", "Together these used 1.7 vCPU-hours."]}}